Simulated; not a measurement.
{"reaction": "WOCl4(NH2Me) → WOCl4 + MeNH2", "what": "Loss of NH2Me from tetrachloro(methylamine)oxotungsten as a neutral molecule, in the gas", "ligands": {"NH2Me": "methylamine"}, "about": "Each species is calculated as one uncharged molecule in vacuum, in its lowest form found, whatever its form in a real solid, liquid or vapour. Molecules are chosen to fill series, and some have never been made.", "series": ["Loss of L from WOCl4L as a neutral molecule, in the gas"], "method": {"program": "The DFT code, in Gaussian basis sets, with all electrons and scalar relativity (X2C).", "structures": "Shapes, conformers and spins were searched with the learned potential OrbMol-v2. The lowest few of each spin were then relaxed in PBE0-D3(BJ), which also gave the harmonic vibrations. That used x2c-TZVPPall on C and H, and the energies' basis on other atoms.", "energies": "Single points on those structures, each with a search for lower electronic states, in x2c-TZVPPall (quadruple zeta from K on) with added diffuse functions, and with no counterpoise correction. Open shells are unrestricted, and so is a singlet where that lowers it. Each species has the spin that is lowest in ωB97M-V, which is the main method. ωB97M(2) is a double hybrid.", "CCSD(T)": "On restricted Hartree–Fock orbitals, in x2c-TZVPPall, plus MP2's change on going to x2c-QZVPPall with added diffuse functions. Hf to Hg instead have cc-pwCVTZ-PP and cc-pwCVQZ-PP, with core potentials. The valence is correlated, with any shells just under it, and the rest is frozen. It isn't extrapolated to a complete basis.", "thermal_terms": "An ideal gas at 1 bar, of rigid rotors with PBE0-D3(BJ)'s unscaled harmonic vibrations. The entropy of modes under about 100 cm⁻¹ is damped by Grimme's formula. Only one conformer counts, so entropies and free energies of floppy molecules are rough. All the methods share these terms, and the spin–orbit shift.", "charges_and_bond_orders": "Intrinsic charges and spin populations come from the DFT code's own form of intrinsic atomic orbitals, and bond orders are Wiberg–Mayer indices in similar orbitals.", "spin_orbit_coupling": "Its shift is that of self-consistent two-component PBE0, in a triple-zeta basis with spin–orbit core potentials on heavy atoms. A light degenerate radical has its first-order lowering instead, and a free F, Cl or Br atom has its hydride's shift plus that lowering (an atom's from the DFT code's built-in PBE atom)."}, "check_against_measurements": "On 25 measured binding enthalpies of neutral ligands (mostly CO on transition metals, and amines and ethers on group 13), ωB97M-V is off by a mean of 13 kJ/mol (12%), and misses the marks that were set beforehand. Its changes between like molecules are 52% off, and 23 of the 27 clear ones have the right sign. The other methods' mean errors are PBE0-D3(BJ) 14% (a miss), r²SCAN-D4 17% (a miss), ωB97M(2) 27% (a miss), CCSD(T) 9.9% on 18. CCSD(T)'s leaves out 2 cases with a free Cu atom or opposed spins, withheld by a rule made after this check showed that such values can be far off.", "check_of_the_search": "Of 139 random reactions that were searched again, with 2.5 times the effort and other random starts, 0 of 263 species and 2 of 32 saddles came out over 4 kJ/mol lower. The largest fall in a barrier was 41 kJ/mol (13%). The reaction enthalpies moved by a mean of 0.1 kJ/mol (0.04%). That leaves out 1 whose repeat hadn't ended.", "products_less_reactants": {"enthalpy_at_298_K_kJ_per_mol": {"ωB97M-V": 105.8, "PBE0-D3(BJ)": 100.8, "r²SCAN-D4": 98.5, "ωB97M(2)": 111.2, "CCSD(T)": 109.1}, "agreement": "The 5 values agree on its sign. They span 13 kJ/mol, or 12% of ωB97M-V's.", "its_parts_kJ_per_mol": {"ωB97M-V electronic energy": 115.4, "spin–orbit shift": -0.6, "PBE0-D3(BJ) zero-point energy": -10.1, "heating to 298 K": 1.0}, "PBE0-D3(BJ)_entropy_at_298_K_J_per_mol_K": 157, "ωB97M-V_Gibbs_energy_at_1_bar_kJ_per_mol": {"298 K": 59, "500 K": 27, "700 K": -5}, "D3(BJ)_dispersion's_part_of_PBE0's_value_kJ_per_mol": 19.6}, "the_broken_bond_in_PBE0-D3(BJ)": {"ligand": "NH2Me", "distances_Å": {"W–N": 2.428}, "bond_order": 0.26, "relaxed_force_constant_N_per_m": 82, "ligand's_intrinsic_charge_e": 0.15, "ligand's_Bader_charge_e": 0.1, "electronic_energy_to_part_the_unrelaxed_fragments_kJ_per_mol": 132, "their_relaxation_afterwards_kJ_per_mol": {"the rest": -20, "the ligand": -1}}, "ceilings_on_the_rate": {"method": "A rough ceiling, as no path was searched: the equilibrium constant, times the rate at which the two products would rejoin if every collision of hard spheres 5 Å across did so, and at most kT/h. A barrier to rejoining, a change of spin or the need to line up makes the real rate lower, perhaps by powers of ten. It's the forward rate alone, in the high-pressure limit, so a small molecule at a reactor's pressure can be far slower, and a surface far faster. The rates aren't checked against measurements, and an error of 10 kJ/mol changes one 8-fold at 300 °C. The methods share their entropies, whose error can be tenfold too, and isn't in the spread.", "200 °C": {"log10_of_the_rate_per_s": {"ωB97M-V": 6.4, "PBE0-D3(BJ)": 7.0, "r²SCAN-D4": 7.2, "ωB97M(2)": 5.8, "CCSD(T)": 6.1}, "spread_across_methods_in_powers_of_ten": 1.4, "in_ωB97M-V": {"set_by": "the products' parting", "ΔH_kJ_per_mol": 104, "log10_of_the_prefactor_of_exp(−ΔH/RT)_per_s": 17.9}}, "300 °C": {"log10_of_the_rate_per_s": {"ωB97M-V": 8.4, "PBE0-D3(BJ)": 8.9, "r²SCAN-D4": 9.1, "ωB97M(2)": 7.9, "CCSD(T)": 8.1}, "spread_across_methods_in_powers_of_ten": 1.2, "in_ωB97M-V": {"set_by": "the products' parting", "ΔH_kJ_per_mol": 103, "log10_of_the_prefactor_of_exp(−ΔH/RT)_per_s": 17.8}}, "400 °C": {"log10_of_the_rate_per_s": {"ωB97M-V": 9.8, "PBE0-D3(BJ)": 10.2, "r²SCAN-D4": 10.4, "ωB97M(2)": 9.4, "CCSD(T)": 9.6}, "spread_across_methods_in_powers_of_ten": 1.0, "in_ωB97M-V": {"set_by": "the products' parting", "ΔH_kJ_per_mol": 101, "log10_of_the_prefactor_of_exp(−ΔH/RT)_per_s": 17.7}}}, "species": [{"species": "WOCl4(NH2Me)", "name": "tetrachloro(methylamine)oxotungsten", "formula": "CH5Cl4NOW", "spin": "singlet", "starts_relaxed": {"by the learned potential": 40, "by DFT, until clearly higher": 3}, "in_PBE0-D3(BJ)": {"bonds_to_the_centre": [{"ligand": "O", "count": 1, "distances_Å": {"W–O": 1.673}, "bond_order": 1.98, "relaxed_force_constant_N_per_m": 969, "ligand's_intrinsic_charge_e": -0.4}, {"ligand": "Cl", "count": 3, "distances_Å": {"W–Cl": 2.309}, "bond_order": 0.83, "relaxed_force_constant_N_per_m": 207, "ligand's_intrinsic_charge_e": -0.33}, {"ligand": "Cl", "count": 1, "distances_Å": {"W–Cl": 2.298}, "bond_order": 0.85, "relaxed_force_constant_N_per_m": 220, "ligand's_intrinsic_charge_e": -0.31}, {"ligand": "NH2Me", "count": 1, "distances_Å": {"W–N": 2.428}, "bond_order": 0.26, "relaxed_force_constant_N_per_m": 82, "ligand's_intrinsic_charge_e": 0.15}], "angles_degrees": {"Cl–W–Cl": [89, 161, 164], "Cl–W–N": [78, 80, 81, 86], "Cl–W–O": [98, 99], "N–W–O": [176]}, "centre's_charge_e": {"intrinsic": 1.54, "Bader": 2.73}, "dipole_moment_D": 4.72, "highest_filled_level_eV": -8.59, "orbital_gap_eV": 4.16, "zero_point_energy_kJ_per_mol": 201.9, "entropy_at_298_K_J_per_mol_K": 467, "strongest_harmonic_infrared_bands_[cm⁻¹,km/mol]": [[364, 291], [1042, 156], [1061, 82], [1074, 35], [1242, 49]], "atoms_Å": "W 0.000 0.000 0.000; O 1.335 0.751 -0.674; Cl -1.622 1.553 -0.536; Cl 0.100 0.919 2.104; Cl -0.635 -1.224 -1.861; Cl 1.020 -1.893 0.837; C -2.347 -1.174 2.231; N -1.951 -1.192 0.819; H -2.580 -0.153 2.527; H -1.514 -1.521 2.840; H -3.216 -1.809 2.416; H -2.713 -0.854 0.242; H -1.778 -2.146 0.525"}}, {"species": "WOCl4", "name": "tetrachlorooxotungsten", "formula": "Cl4OW", "spin": "singlet", "starts_relaxed": {"by the learned potential": 16, "by DFT, until clearly higher": 3}, "in_PBE0-D3(BJ)": {"bonds_to_the_centre": [{"ligand": "O", "count": 1, "distances_Å": {"W–O": 1.662}, "bond_order": 1.98, "relaxed_force_constant_N_per_m": 1019, "ligand's_intrinsic_charge_e": -0.4}, {"ligand": "Cl", "count": 4, "distances_Å": {"W–Cl": 2.281}, "bond_order": 0.89, "relaxed_force_constant_N_per_m": 235, "ligand's_intrinsic_charge_e": -0.28}], "angles_degrees": {"Cl–W–Cl": [87, 152], "Cl–W–O": [104]}, "centre's_charge_e": {"intrinsic": 1.54, "Bader": 2.67}, "dipole_moment_D": 0.58, "highest_filled_level_eV": -8.94, "orbital_gap_eV": 4.01, "zero_point_energy_kJ_per_mol": 23.2, "entropy_at_298_K_J_per_mol_K": 383, "strongest_harmonic_infrared_bands_[cm⁻¹,km/mol]": [[154, 31], [264, 3], [391, 299], [411, 6], [1092, 89]], "atoms_Å": "W 0.000 0.000 0.000; O -0.677 -0.722 1.335; Cl -1.793 0.533 -1.306; Cl 0.365 -1.734 -1.436; Cl 2.242 -0.050 0.422; Cl 0.086 2.213 0.551"}}, {"species": "MeNH2", "name": "methylamine", "formula": "CH5N", "smiles": "CN", "spin": "singlet"}], "run_times": ["search over shapes, conformers and spins, with the learned potential OrbMol-v2, 3 runs (6 to 13 atoms): 12 to 74 s each on 4 vCPUs (AMD EPYC, Intel Xeon).", "PBE0-D3(BJ) relaxations and vibrations, in the DFT code (13 atoms): 541 s on 8 vCPUs (AMD EPYC).", "single points in four functionals, with PBE0's charges and bond orders, in the DFT code (13 atoms): 165 s on 8 vCPUs (AMD EPYC).", "PBE0-D3(BJ) relaxations and vibrations, in the DFT code, 2 runs (6 to 7 atoms): 18 to 598 s each on 4 vCPUs (AMD EPYC).", "single points in four functionals, with PBE0's charges and bond orders, in the DFT code, 2 runs (6 to 7 atoms): 11 to 90 s each on 4 vCPUs (AMD EPYC).", "PBE0 single points without and with spin–orbit coupling, in the DFT code (13 atoms): 24 s on 8 vCPUs (AMD EPYC).", "CCSD(T) in a triple-zeta basis, and MP2 in a quadruple-zeta one, in the DFT code, 2 runs (6 to 13 atoms): 43 to 607 s each on 16 vCPUs (AMD EPYC).", "PBE0 single points without and with spin–orbit coupling, in the DFT code, 2 runs (6 to 7 atoms): 3 to 12 s each on 4 vCPUs (AMD EPYC).", "CCSD(T) in a triple-zeta basis, and MP2 in a quadruple-zeta one, in the DFT code (7 atoms): 5 s on 4 vCPUs (AMD EPYC).", "PBE0-D3(BJ) single points of the two unrelaxed fragments, in the DFT code (6 atoms): 24 s on 4 vCPUs (AMD EPYC)."]}